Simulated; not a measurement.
{"formula": "La12ZrIn3", "space_group": "P4/mmm", "property": "magnetic moments under pressure", "method": {"name": "r²SCAN, from cells of slightly less and more volume with the shape and atoms relaxed, at 0 K", "program": "dft", "known_error": "In our tests of r²SCAN on three strongly magnetic metals, the net moment's fall with pressure was within 12% of the measured one in two of them, but three times too small in YFe₂, and in 29 crystals whose d ln m/d ln V was 1 or more, another meta-GGA found no magnetic order in half, and typically differed by a factor of two in the rest."}, "caution": "The crystal's structure or ground state is in some doubt; see the notes after the results.", "values": {"log_moment_slope_with_log_volume": null, "hydrostatic_bulk_modulus_GPa": null}, "structure": {"cell": {"a": 5.066, "c": 20.438}, "sites": [["La", "1a", 0, 0, 0], ["La", "1b", 0, 0, 0.5], ["La", "2g", 0, 0, 0.2511], ["La", "4i", 0, 0.5, 0.1229], ["La", "4i", 0, 0.5, 0.375], ["Zr", "1c", 0.5, 0.5, 0], ["In", "1d", 0.5, 0.5, 0.5], ["In", "2h", 0.5, 0.5, 0.2519]], "relaxed_in": "r²SCAN", "starting_structure": "a calculated one from the Alexandria database"}, "ground_state": {"method": "r²SCAN", "program": "dft", "energy_above_hull_meV_per_atom": 52, "magnetic_order": "ferrimagnetic", "kind_of_order_is_decided_in_this_method": false}, "notes_on_the_results": {"notes": ["The moments end in another state, even with no strain, so the numbers that follow may be far off, and don't count as results. With 2% less and more volume (steps of 0.02 in ln V), and the shape and atoms relaxed, in the same magnetic order, the pressure changes by +0.77 and −0.68 GPa, which is a bulk modulus of 36.3 GPa. Each 1% of volume changes a by 0.34% and c by 0.33%. The moments are too weak for a slope, at 0.000 μB per atom. From the squeezed cell to the stretched one, the integral of the spin density's size is 0.000, 0.000 and 0.094 μB per atom.", "The remaining notes are on the crystal's structure and ground state.", "The magnetic order is undecided, since the lowest states are too close to rank with confidence. DFT often gives a metal weak moments that the real one lacks, so this one's may not be real."]}, "run_times": {"this_property": ["r²SCAN relaxation in a fixed cell, 11 runs (16 atoms, 196 k-points, spin-polarised): from 2.0 min (2 steps) to 11 min (3 steps) on 16 vCPUs (Intel Xeon), summing to 40 min."]}}